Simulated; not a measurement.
{"formula": "CuAlF6", "space_group": "R-3", "property": "relaxed structure and formation energy", "method": {"name": "r²SCAN", "program": "dft", "known_error": "On oxides and halides in our tests, it missed measured formation enthalpies by 0.07 eV per atom and volumes by 1% on average. Its competing phases and elements may have used any of our builds. Put on one zero, their energies agreed within 0.13 meV per atom in nine of ten, but about one magnetic run in fifty ended in another state."}, "notes": ["A learned potential took the relaxation's first steps, and DFT finished it. No distortion of lower symmetry was looked for, except any that an order of spins or orbitals brings, so the crystal may be unstable against one.", "The hull is built from a list of measured and predicted phases of these elements, in the same method. Most of those were relaxed by a learned potential and then loosely by DFT, which in a few left the potential's cell as it was.", "In our tests the cohesive energies of 22 transition metals missed by 0.4 eV per atom on average, and a compound carries its elements' errors in proportion.", "The formation energy is relative to fcc Cu, fcc Al and F₂ molecules.", "Our list of phases has no other structure of this formula, so none was compared.", "r²SCAN can choose the wrong magnetic order, or give one to a crystal that really has none."], "caution": "Some of these results are doubtful; see the notes after them.", "structure": {"cell": {"a": 4.801, "c": 12.782}, "sites": [["Cu", "3a", 0, 0, 0], ["Al", "3b", 0, 0, 0.5], ["F", "18f", 0.0078, 0.3796, 0.248]], "relaxed_in": "r²SCAN", "before_relaxation": {"source": "a calculated one from the Alexandria database", "space_group": "R-3", "cell": {"a": 4.914, "c": 12.951}, "sites": [["Cu", "3a", 0, 0, 0], ["Al", "3b", 0, 0, 0.5], ["F", "18f", 0.0098, 0.384, 0.2474]]}}, "values": {"formation_energy_eV_per_atom": -2.73, "energy_above_hull_meV_per_atom": 37, "cohesive_energy_eV_per_atom": 4.32, "band_gap_eV": 2.0, "gap_is_direct": false, "least_direct_gap_eV": 2.01, "density_g_per_cm3": 3.99, "volume_Å3_per_atom": 10.63, "magnetic_order": "ferromagnetic", "kind_of_order_is_decided_in_this_method": true, "net_moment_μB_per_formula_unit": 2.0, "dimensions_of_bonding": 3, "is_polar": false, "nearest_neighbours_Å": {"Al–F": 1.81, "Cu–F": 1.89}, "neighbours": {"Cu": "6 F at 1.89 Å [CuF₆ octahedron]", "Al": "6 F at 1.81 Å [AlF₆ octahedron]", "F": "1 Al at 1.81 Å and 1 Cu at 1.89 Å (Al–F–Cu 142°)"}, "shortest_distances_of_other_pairs_Å": {"Cu–Al": 3.5}, "lowest_mixture_of_other_formulas": [{"formula": "AlF3", "space_group": "R-3c", "share_of_atoms": 0.5, "formation_energy_eV_per_atom": -3.87, "structure_is_from": "the Materials Project"}, {"formula": "CuF3", "space_group": "R-3c", "share_of_atoms": 0.5, "formation_energy_eV_per_atom": -1.662, "structure_is_from": "our own calculations"}], "energy_above_that_mixture_meV_per_atom": 37}, "notes_on_the_results": {"notes": ["Through its 6 F, Cu shares corners with 6 Al. Through its 6 F, Al shares corners with 6 Cu.", "The band gap runs from the top of the valence bands at the zone-boundary point k = (0, 0.5, 1) in the majority spin to the bottom of the conduction bands at a point near k = (0.07, 0.34, 1) in the other. At their nearest, the two edges' k-points lie 0.21 Å⁻¹ apart. The least direct gap within one spin lies at the zone-boundary point k = (0, 0.5, 1). Here k is in the reciprocal axes of the conventional cell.", "Without a U, the gap in r²SCAN of a compound with moments on an open d shell can be several times too narrow."]}, "run_times": {"relaxation_and_ground_state": ["The learned potential PET-MAD, first guess at the structure, which DFT may not use (8 atoms): 9 s on 4 vCPUs (AMD EPYC).", "r²SCAN single point, 9 runs: from 4 s (8 atoms, 4×4×4 k-mesh, light settings) to 12 s (8 atoms, 448 k-points, spin-polarised) on 4 vCPUs (AMD EPYC), summing to 77 s.", "r²SCAN single point, 2 runs (spin-polarised): 9 s (16 atoms, 256 k-points) and 18 s (32 atoms, 128 k-points) on 16 vCPUs (AMD EPYC).", "r²SCAN relaxation (8 atoms, 100 k-points, spin-polarised, 6 steps): 13 s on 4 vCPUs (AMD EPYC).", "r²SCAN single point with band energies, 2 runs (8 atoms, 8×8×8 k-mesh, spin-polarised): 8 s (bands at 53 k-points) and 9 s (bands at 146 k-points) on 16 vCPUs (AMD EPYC).", "r²SCAN single point with band energies (8 atoms, 8×8×8 k-mesh, bands at 15 k-points, spin-polarised): 15 s on 4 vCPUs (AMD EPYC).", "Together these used 19 vCPU-minutes."]}}